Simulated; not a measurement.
{"formula": "Sc3Ni2Al", "space_group": "Fd-3m", "property": "optical response and colour of a metal", "method": {"name": "r²SCAN", "program": "dft", "known_error": "In our tests on 21 metals, its reflectance near 633 nm missed the measured one by 4 percentage points in the median, but by 19 to 28 in copper, TiN and AuAl₂, and in an earlier test by 38 in VN."}, "notes": ["The spectrum is that of independent particles, without local fields or spin–orbit coupling. The free electrons' damping isn't calculated, but taken as 0.1 eV. The transitions between bands are smeared by 0.1 eV, and their lifetimes, which would smooth peaks and dips, are left out.", "A reflectance is a flat surface's at normal incidence, and the colour is that of its mirror reflection in daylight. They and ε are means over polarisations. The film is free-standing and has that mean ε, and the sunlight is AM1.5G. The sphere is far smaller than the wavelength, and a value for a range is a mean over photon energy. The dip is the lowest clear local minimum from 390 to 750 nm, and its place is only rough.", "The lowest plasmon is taken as the first energy at which ε₁ rises through zero with an ε₂ under 2, or under 5 if that zero is sharp. The strongest peak of energy loss can lie far higher. Over 8 eV ε₁ often grazes zero, so the plasmon can be many eV wide, and another zero could have counted. Its energy hasn't been tested against measurement."], "caution": "The crystal's structure or ground state is in some doubt; see the notes after the results.", "structure": {"origin_choice": 2, "cell": {"a": 11.719}, "sites": [["Sc", "48f", 0.4293, 0.125, 0.125], ["Ni", "32e", 0.2064, 0.2064, 0.2064], ["Al", "16c", 0, 0, 0]], "relaxed_in": "r²SCAN", "starting_structure": "a guess, made by putting other elements into another crystal's structure, and relaxing or resizing it with learned potentials"}, "values": {"unscreened_plasma_energy_of_free_electrons_eV": 1.85, "lowest_plasmon_eV": 14.67, "interband_onset_eV": null, "reflectance_percent": {"450 nm": 51, "550 nm": 55, "633 nm": 59, "650 nm": 60}, "permittivity_at_633_nm": {"ε1": -4.9, "ε2": 21}, "dip_in_reflectance": {"wavelength_nm": 440, "reflectance_percent": 49}, "interband_ε2": {"0.5 eV": 74, "0.75 eV": 47, "1 eV": 39, "1.25 eV": 32, "1.5 eV": 33, "2 eV": 20, "3 eV": 14, "5 eV": 6.4}, "plasmonic_quality_−ε1/ε2_at_633_nm": 0.23, "colour_CIELAB": {"L*": 80, "a*": 0, "b*": 5, "C*": 5}, "sunlight_absorbed_by_an_opaque_piece_percent": 41, "daylight_through_a_10_nm_film_percent": 24, "absorption_of_a_small_sphere_in_water_um2_per_um3": {"400 to 700 nm": 17, "700 to 1350 nm": 4.4}, "mean_interband_ε2_from_800_to_2500_nm": 42}, "ground_state": {"method": "r²SCAN", "program": "dft", "energy_above_hull_meV_per_atom": 5, "magnetic_order": "none"}, "notes_on_the_results": {"notes": ["The mean ε₁ first rises through zero at 0.60 eV, but with an ε₂ of 54 that is too damped to count as a plasmon. The lowest zero that is sharp, or has little loss, is the plasmon at 14.67 eV.", "Up to 8 eV, the mean ε₂ of the transitions between bands has a local peak of 6.0 at 6.9 eV. It is already over 1 at 0.3 eV, the lowest energy that is looked at, so no onset is given. A clear window, in which it stays under 1 just above the plasmon, is looked for only where the plasmon lies under 5 eV.", "The absorption of a small sphere of it in water has no strong, clear peak between 0.5 and 5 eV, but rises to 78 μm² per μm³ by 5 eV. The sphere's plasmon needs ε₁ near −3.5 and a small ε₂.", "The remaining notes are on the crystal's structure and ground state.", "Learned potentials relaxed some other structures of this formula and put them higher, and DFT didn't calculate them, so one may still be lower."]}, "run_times": {"this_property": ["r²SCAN single point with independent-particle optics (24 atoms, 6×6×6 k-mesh, 364 bands, k·p interpolation between the k-points): 3.5 min on 4 vCPUs (AMD EPYC)."]}}